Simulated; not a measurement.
{"series": "recombinative desorption, as the reaction changes (crystal: GaN; face: (10-10); cover of the other sites: none; site: two top atoms that face each other across a trough)", "what_changes": "the reaction", "about": "These values are gathered from the members' own records, and the series may have further members that aren't given here. A pair of members is compared in the methods that have both. The methods disagree on it if two put it in opposite orders, each by more than any stated margin, and it's otherwise too close to tell if one is within that margin. Signs are counted likewise. A percentage is null where the mean size is within the margin. Agreement between methods doesn't show that they're right.", "quantities": [{"quantity": "the barrier from the lowest earlier minimum on the surface to the saddle, in eV", "methods_and_checks": ["Plane-wave PAW DFT on slabs in the DFT code, with no zero-point terms. A learned potential proposed the structures, r²SCAN+rVV10 converged them, and any other method is a single point on those. This sort of step missed our check against measurements. Against 6 measured barriers to the desorption of H₂ from Si, Ge and diamond, and of HCl and HBr from Ge, with zero-point terms added and the lowest of our mechanisms for each, r²SCAN+rVV10 was off by 0.33 eV on average (15% of their mean size), and too high in 4. On the same structures the error was 0.34 eV (15%) in HSE06-D3(BJ), 0.43 eV (19%) in rev-vdW-DF2, 0.49 eV (21%) in RPBE. Of 8 differences over 0.3 eV between those cases, r²SCAN+rVV10 had the right sign in 8, and was off by 0.63 eV (39%) on average. Most of the references rest on desorption peaks with an assumed prefactor, and are uncertain by about 15%. The largest misses, on diamond, are each for one mechanism. RPBE has no dispersion term, so can put a state that dispersion binds, as it does a large adsorbed molecule, far too high. The methods' agreement is therefore also counted without it."], "members": [{"member": "CH₃* + H* → CH₄(g), at two top atoms that face each other across a trough (Ga–CH₃ and N–H)", "r²SCAN+rVV10": 1.51, "HSE06-D3(BJ)": 1.58, "rev-vdW-DF2": 1.45, "RPBE": 1.51, "ωB97M-V": 1.74}, {"member": "Cl* + H* → HCl(g), at two top atoms that face each other across a trough (Ga–Cl and N–H)", "note": "The path rises with no saddle."}, {"member": "C₂H₅* + H* → C₂H₆(g), at two top atoms that face each other across a trough (Ga–C₂H₅ and N–H)", "r²SCAN+rVV10": 1.47, "HSE06-D3(BJ)": 1.54, "rev-vdW-DF2": 1.4, "RPBE": 1.54, "ωB97M-V": 1.69}, {"member": "H* + H* → H₂(g), at two top atoms that face each other across a trough (Ga–H and N–H)", "r²SCAN+rVV10": 1.4, "HSE06-D3(BJ)": 1.46, "rev-vdW-DF2": 1.31, "RPBE": 1.35, "ωB97M-V": 1.61}], "agreement": {"margin": 0.03, "all methods but RPBE": {"on_each_member's_sign": {"agree": 3, "disagree": 0}, "on_each_pair's_order": {"agree": 3, "disagree": 0}}, "all methods": {"on_each_member's_sign": {"agree": 3, "disagree": 0}, "on_each_pair's_order": {"agree": 2, "disagree": 0, "too_close_to_tell": 1}}, "HSE06-D3(BJ) against r²SCAN+rVV10": {"on_each_member's_sign": {"agree": 3, "disagree": 0}, "on_each_pair's_order": {"agree": 3, "disagree": 0}, "mean_difference": 0.0667, "mean_absolute_difference_as_percent_of_the_mean_size": 4.6, "mean_absolute_difference_in_changes_between_members_as_percent_of_their_mean_size": 9.1}, "rev-vdW-DF2 against r²SCAN+rVV10": {"on_each_member's_sign": {"agree": 3, "disagree": 0}, "on_each_pair's_order": {"agree": 3, "disagree": 0}, "mean_difference": -0.0733, "mean_absolute_difference_as_percent_of_the_mean_size": 5.0, "mean_absolute_difference_in_changes_between_members_as_percent_of_their_mean_size": 27.3}, "ωB97M-V against r²SCAN+rVV10": {"on_each_member's_sign": {"agree": 3, "disagree": 0}, "on_each_pair's_order": {"agree": 3, "disagree": 0}, "mean_difference": 0.22, "mean_absolute_difference_as_percent_of_the_mean_size": 15.1, "mean_absolute_difference_in_changes_between_members_as_percent_of_their_mean_size": 18.2}, "RPBE against r²SCAN+rVV10": {"on_each_member's_sign": {"agree": 3, "disagree": 0}, "on_each_pair's_order": {"agree": 2, "disagree": 0, "too_close_to_tell": 1}, "mean_difference": 0.00667, "mean_absolute_difference_as_percent_of_the_mean_size": 2.7, "mean_absolute_difference_in_changes_between_members_as_percent_of_their_mean_size": 109.1}}}, {"quantity": "the largest rise on the whole way from the reactants to the products, any desorption included, in eV", "methods_and_checks": ["Plane-wave PAW DFT on slabs in the DFT code, with no zero-point terms. A learned potential proposed the structures, r²SCAN+rVV10 converged them, and any other method is a single point on those. This sort of step missed our check against measurements. Against 6 measured barriers to the desorption of H₂ from Si, Ge and diamond, and of HCl and HBr from Ge, with zero-point terms added and the lowest of our mechanisms for each, r²SCAN+rVV10 was off by 0.33 eV on average (15% of their mean size), and too high in 4. On the same structures the error was 0.34 eV (15%) in HSE06-D3(BJ), 0.43 eV (19%) in rev-vdW-DF2, 0.49 eV (21%) in RPBE. Of 8 differences over 0.3 eV between those cases, r²SCAN+rVV10 had the right sign in 8, and was off by 0.63 eV (39%) on average. Most of the references rest on desorption peaks with an assumed prefactor, and are uncertain by about 15%. The largest misses, on diamond, are each for one mechanism. RPBE has no dispersion term, so can put a state that dispersion binds, as it does a large adsorbed molecule, far too high. The methods' agreement is therefore also counted without it."], "members": [{"member": "CH₃* + H* → CH₄(g), at two top atoms that face each other across a trough (Ga–CH₃ and N–H)", "r²SCAN+rVV10": 1.51, "HSE06-D3(BJ)": 1.58, "rev-vdW-DF2": 1.45, "RPBE": 1.51, "ωB97M-V": 1.74}, {"member": "Cl* + H* → HCl(g), at two top atoms that face each other across a trough (Ga–Cl and N–H)", "note": "No saddle was found.", "r²SCAN+rVV10": 2.87, "HSE06-D3(BJ)": 2.95, "rev-vdW-DF2": 2.62, "RPBE": 2.23, "ωB97M-V": 2.91}, {"member": "C₂H₅* + H* → C₂H₆(g), at two top atoms that face each other across a trough (Ga–C₂H₅ and N–H)", "r²SCAN+rVV10": 1.47, "HSE06-D3(BJ)": 1.54, "rev-vdW-DF2": 1.4, "RPBE": 1.54, "ωB97M-V": 1.69}, {"member": "H* + H* → H₂(g), at two top atoms that face each other across a trough (Ga–H and N–H)", "r²SCAN+rVV10": 1.44, "HSE06-D3(BJ)": 1.52, "rev-vdW-DF2": 1.31, "RPBE": 1.35, "ωB97M-V": 1.61}], "agreement": {"margin": 0.03, "all methods but RPBE": {"on_each_member's_sign": {"agree": 4, "disagree": 0}, "on_each_pair's_order": {"agree": 5, "disagree": 0, "too_close_to_tell": 1}}, "all methods": {"on_each_member's_sign": {"agree": 4, "disagree": 0}, "on_each_pair's_order": {"agree": 4, "disagree": 0, "too_close_to_tell": 2}}, "HSE06-D3(BJ) against r²SCAN+rVV10": {"on_each_member's_sign": {"agree": 4, "disagree": 0}, "on_each_pair's_order": {"agree": 5, "disagree": 0, "too_close_to_tell": 1}, "mean_difference": 0.075, "mean_absolute_difference_as_percent_of_the_mean_size": 4.1, "mean_absolute_difference_in_changes_between_members_as_percent_of_their_mean_size": 0.9}, "rev-vdW-DF2 against r²SCAN+rVV10": {"on_each_member's_sign": {"agree": 4, "disagree": 0}, "on_each_pair's_order": {"agree": 5, "disagree": 0, "too_close_to_tell": 1}, "mean_difference": -0.128, "mean_absolute_difference_as_percent_of_the_mean_size": 7.0, "mean_absolute_difference_in_changes_between_members_as_percent_of_their_mean_size": 14.5}, "ωB97M-V against r²SCAN+rVV10": {"on_each_member's_sign": {"agree": 4, "disagree": 0}, "on_each_pair's_order": {"agree": 5, "disagree": 0, "too_close_to_tell": 1}, "mean_difference": 0.165, "mean_absolute_difference_as_percent_of_the_mean_size": 9.1, "mean_absolute_difference_in_changes_between_members_as_percent_of_their_mean_size": 14.3}, "RPBE against r²SCAN+rVV10": {"on_each_member's_sign": {"agree": 4, "disagree": 0}, "on_each_pair's_order": {"agree": 4, "disagree": 0, "too_close_to_tell": 2}, "mean_difference": -0.165, "mean_absolute_difference_as_percent_of_the_mean_size": 11.0, "mean_absolute_difference_in_changes_between_members_as_percent_of_their_mean_size": 51.3}}}, {"quantity": "the reaction energy, in eV", "methods_and_checks": ["Plane-wave PAW DFT on slabs in the DFT code, with no zero-point terms. A learned potential proposed the structures, r²SCAN+rVV10 converged them, and any other method is a single point on those. This sort of step missed our check against measurements. Against 6 measured barriers to the desorption of H₂ from Si, Ge and diamond, and of HCl and HBr from Ge, with zero-point terms added and the lowest of our mechanisms for each, r²SCAN+rVV10 was off by 0.33 eV on average (15% of their mean size), and too high in 4. On the same structures the error was 0.34 eV (15%) in HSE06-D3(BJ), 0.43 eV (19%) in rev-vdW-DF2, 0.49 eV (21%) in RPBE. Of 8 differences over 0.3 eV between those cases, r²SCAN+rVV10 had the right sign in 8, and was off by 0.63 eV (39%) on average. Most of the references rest on desorption peaks with an assumed prefactor, and are uncertain by about 15%. The largest misses, on diamond, are each for one mechanism. RPBE has no dispersion term, so can put a state that dispersion binds, as it does a large adsorbed molecule, far too high. The methods' agreement is therefore also counted without it."], "members": [{"member": "CH₃* + H* → CH₄(g), at two top atoms that face each other across a trough (Ga–CH₃ and N–H)", "r²SCAN+rVV10": 1.11, "HSE06-D3(BJ)": 1.18, "rev-vdW-DF2": 0.97, "RPBE": 0.57, "ωB97M-V": 1.18}, {"member": "Cl* + H* → HCl(g), at two top atoms that face each other across a trough (Ga–Cl and N–H)", "r²SCAN+rVV10": 2.87, "HSE06-D3(BJ)": 2.95, "rev-vdW-DF2": 2.62, "RPBE": 2.23, "ωB97M-V": 2.91}, {"member": "C₂H₅* + H* → C₂H₆(g), at two top atoms that face each other across a trough (Ga–C₂H₅ and N–H)", "r²SCAN+rVV10": 1.11, "HSE06-D3(BJ)": 1.19, "rev-vdW-DF2": 0.97, "RPBE": 0.47, "ωB97M-V": 1.18}, {"member": "H* + H* → H₂(g), at two top atoms that face each other across a trough (Ga–H and N–H)", "r²SCAN+rVV10": 1.44, "HSE06-D3(BJ)": 1.52, "rev-vdW-DF2": 1.29, "RPBE": 1.12, "ωB97M-V": 1.52}], "agreement": {"margin": 0.03, "all methods but RPBE": {"on_each_member's_sign": {"agree": 4, "disagree": 0}, "on_each_pair's_order": {"agree": 5, "disagree": 0, "too_close_to_tell": 1}}, "all methods": {"on_each_member's_sign": {"agree": 4, "disagree": 0}, "on_each_pair's_order": {"agree": 5, "disagree": 0, "too_close_to_tell": 1}}, "HSE06-D3(BJ) against r²SCAN+rVV10": {"on_each_member's_sign": {"agree": 4, "disagree": 0}, "on_each_pair's_order": {"agree": 5, "disagree": 0, "too_close_to_tell": 1}, "mean_difference": 0.0775, "mean_absolute_difference_as_percent_of_the_mean_size": 4.7, "mean_absolute_difference_in_changes_between_members_as_percent_of_their_mean_size": 0.5}, "rev-vdW-DF2 against r²SCAN+rVV10": {"on_each_member's_sign": {"agree": 4, "disagree": 0}, "on_each_pair's_order": {"agree": 5, "disagree": 0, "too_close_to_tell": 1}, "mean_difference": -0.17, "mean_absolute_difference_as_percent_of_the_mean_size": 10.4, "mean_absolute_difference_in_changes_between_members_as_percent_of_their_mean_size": 6.1}, "ωB97M-V against r²SCAN+rVV10": {"on_each_member's_sign": {"agree": 4, "disagree": 0}, "on_each_pair's_order": {"agree": 5, "disagree": 0, "too_close_to_tell": 1}, "mean_difference": 0.065, "mean_absolute_difference_as_percent_of_the_mean_size": 4.0, "mean_absolute_difference_in_changes_between_members_as_percent_of_their_mean_size": 2.1}, "RPBE against r²SCAN+rVV10": {"on_each_member's_sign": {"agree": 4, "disagree": 0}, "on_each_pair's_order": {"agree": 5, "disagree": 0, "too_close_to_tell": 1}, "mean_difference": -0.535, "mean_absolute_difference_as_percent_of_the_mean_size": 32.8, "mean_absolute_difference_in_changes_between_members_as_percent_of_their_mean_size": 18.9}}}]}